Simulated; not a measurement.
{"formula": "Lu5In3", "space_group": "P6_3/mcm", "property": "relaxed structure and ground state", "method": {"name": "LAK", "program": "VASP 6.6.1", "in_general": "The crystal is relaxed with density functional theory in VASP, a plane-wave PAW code, using LAK, a meta-GGA functional, with spin. DFT starts from a learned potential's guess (PET-MAD or PET-OMat) where that lies near the starting structure, and from the starting structure too where the guess goes far. A few collinear magnetic orders are tried wherever a moment survives, and the relaxation keeps the starting symmetry unless such an order lowers it. All this is at 0 K, for perfectly ordered crystals, without zero-point energy, spin–orbit coupling, a Hubbard U or long-range dispersion forces. VASP gives the energies, forces and stresses, and our own optimiser moves the atoms and the cell, with the stress corrected for the finite cutoff."}, "values": {"volume_Å3_per_atom": 28.06, "density_g_per_cm3": 9.02, "formation_energy_eV_per_atom": -0.385, "band_gap_eV": 0.0, "magnetic_order": "none"}, "structure": {"cell": {"a": 8.972, "c": 6.441}, "sites": [["Lu", "4d", "1/3", "2/3", 0], ["Lu", "6g", 0.2354, 0, 0.25], ["In", "6g", 0.5987, 0, 0.25]], "relaxed_in": "LAK", "starting_structure": "a calculated one from the Materials Project", "before_relaxation": {"space_group": "P6_3/mcm", "cell": {"a": 8.863, "c": 6.501}, "sites": [["Lu", "4d", "1/3", "2/3", 0], ["Lu", "6g", 0.2491, 0, 0.25], ["In", "6g", 0.6073, 0, 0.25]]}}, "notes_on_the_results": {"notes": ["Relaxed Lu₅In₃: space group P6_3/mcm, 16 atoms in the primitive cell, 28.06 Å³ per atom, 9.02 g/cm³", "Neighbours: Lu1 has 6 In at 3.18 Å and 8 Lu (2 at 3.22 and 6 at 3.86 Å). Lu2 has 5 In (2 at 3.13, 1 at 3.26 and 2 at 3.55 Å) and 10 Lu (2 at 3.66, 4 at 3.85 and 4 at 3.86 Å). In has 9 Lu at 3.13 to 3.55 Å and 2 In at 3.68 Å.", "Formation energy: −0.385 eV per atom, from hcp Lu (space group P6_3/mmc, ferromagnetic in LAK, unlike the real metal) and tetragonal In (space group I4/mmm).", "Magnetism: no moments. No lower state came from starting with parallel or opposed spins. The first, coarse run had moments, which died in the relaxation.", "Band gap (LAK): none, so it is a metal. The density of states at the Fermi level, averaged over about 0.1 eV, is 1.01 per eV per atom."]}, "run_times": {"this_calculation": ["VASP, LAK single point, 3 runs (16 atoms, light settings): from 13 min (80 k-points) to 19 min (12 k-points, spin-polarised) on 4 vCPUs (AMD EPYC), summing to 49 min.", "VASP, LAK single point, 7 runs: from 13 min (16 atoms, 150 k-points) to 4.4 h (32 atoms, 36 k-points, spin-polarised, light settings) on 16 vCPUs, summing to 6.8 h.", "The learned potential PET-OMat, finite-difference Hessian to precondition DFT's relaxation, 2 runs (16 atoms): 8 to 12 s each on 4 vCPUs (AMD EPYC).", "VASP, LAK relaxation, 2 runs (16 atoms, 80 k-points, spin-polarised): 95 min (6 steps) and 3.3 h (10 steps) on 16 vCPUs.", "VASP, LAK single point with band energies (16 atoms, 150 k-points, bands at 35 k-points): 42 min on 16 vCPUs (AMD EPYC).", "Together these used 202 vCPU-hours."]}}